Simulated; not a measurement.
{"formula": "NdVO4", "space_group": "I4_1/amd", "property": "the optical frequencies, with the atoms that move in each", "method": {"name": "lattice dynamics at Γ, starting from the crystal as relaxed in MS2", "program": "VASP 6.6.1", "run_in": "MS2", "as_run": ["VASP calculated the vibrations at Γ from displacements in MS2, for the relaxed crystal."], "in_general": "The harmonic frequencies at the zone centre of the primitive cell are calculated in the ground state's own method and magnetic order, for a metal or an insulator. They leave out the longitudinal shift, anharmonicity and the rest of the zone, so they can't show that a crystal is stable. Against 15 or more crystals' measurements, r²SCAN's and HSE06's highest frequency was typically 2 or 3% off, more if soft. Our DFT code gives the force constants, or VASP the forces on displaced atoms, from which our own scripts take them. The scripts impose the crystal's symmetry and the acoustic sum rule, and find the modes.", "caveats": ["Our PAW files hold the 4f electrons of Nd in the core, as those of a trivalent ion, so its 4f moments and levels are left out unless a method treats that shell by name."]}, "notes": ["VASP calculated the vibrations at Γ from displacements in MS2, for the relaxed crystal."], "values": {"lowest_optical_vibration_at_Γ_in_cm⁻¹": 84, "highest_vibration_at_Γ_without_the_longitudinal_shift_in_cm⁻¹": 895}, "structure": {"origin_choice": 2, "cell": {"a": 7.343, "c": 6.406}, "sites": [["Nd", "4a", 0, 0.75, 0.125], ["V", "4b", 0, 0.25, 0.375], ["O", "16h", 0, 0.0702, 0.2051]], "relaxed_in": "MS2", "starting_structure": "a measured one from the Crystallography Open Database"}, "notes_on_the_results": {"notes": ["Optical vibrations at Γ in cm⁻¹, each with the element that has the largest share of its kinetic energy: 84 (100% O), 115 (×2, 59% Nd), 128 (87% Nd), 152 (×2, 57% O), 157 (100% O), 162 (×2, 38% O), 224 (46% O), 235 (×2, 66% O), 243 (52% O), 260 (×2, 92% O), 263 (100% O), 301 (×2, 79% O), 332 (100% O), 376 (×2, 89% O), 379 (100% O), 444 (68% O), 451 (100% O), 471 (77% O), 784 (×2, 67% O), 810 (61% O), 817 (66% O), 823 (×2, 68% O), 883 (100% O), 895 (100% O). In a polar crystal these are the transverse frequencies.", "Each element's frequency in cm⁻¹, if one of its atoms moved in every primitive cell, all in step, with the other atoms held, as a root mean square over sites and directions: Nd 144, V 512 and O 489. The root mean square of all the frequencies at Γ, with the three acoustic ones as zero, is 454 cm⁻¹."]}, "run_times": {"this_calculation": ["VASP, MS2 forces in one displaced cell for Γ phonons, 12 runs (12 atoms, 45 k-points): 2.1 to 3.1 min each on 16 vCPUs (AMD EPYC), summing to 31 min."]}}